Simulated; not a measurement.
{"formula": "KLiZn2Br6", "space_group": "C2/c", "property": "effective masses", "method": {"name": "r²SCAN+rVV10 without spin–orbit coupling or phonons, as the bare bands' conductivity masses, averaged over each edge's carriers at 300 K", "program": "The DFT code and BoltzTraP2 26.3.1", "known_error": "We have no test on bands as narrow as its holes', whose masses depend strongly on the functional, and whose real carriers often hop as small polarons, while in our tests the electrons' masses of 12 semiconductors were 8% off HSE06's."}, "notes": ["A carrier's mass is the harmonic mean over directions.", "The distance to the next band is the least at one k-point, among the states within 0.1 eV of the edge.", "The remaining notes are on the crystal's structure and ground state.", "The gap of a halide in r²SCAN+rVV10 is typically 25 to 35% too narrow, by our tests."], "values": {"electron_mass_mₑ": 0.44, "electron_masses_by_direction_mₑ": {"at 2° from a": 0.42, "at 2° from the normal to the ab plane": 0.43, "along b": 0.49}, "electron_density_of_states_mass_mₑ": 0.43, "effective_density_of_conduction_states_at_300_K_per_cm3": 7.1e+18, "conduction_bottom_at": "Γ", "distance_to_the_next_conduction_band_eV": 0.63, "hole_mass_mₑ": 5.5, "hole_masses_by_direction_mₑ": {"at 17° from a": 2.7, "at 17° from the normal to the ab plane": 7.0, "along b": 31}, "hole_density_of_states_mass_mₑ": 6.9, "effective_density_of_valence_states_at_300_K_per_cm3": 4.5e+20, "valence_top_at": "Γ", "distance_to_the_next_valence_band_eV": 0.0}, "structure": {"cell": {"a": 13.875, "b": 12.524, "c": 7.551, "beta": 111.17}, "sites": [["K", "4e", 0, 0.147, 0.25], ["Li", "4e", 0, 0.7992, 0.25], ["Zn", "8f", 0.1933, 0.4301, 0.2031], ["Br", "8f", 0.1214, 0.0639, 0.6707], ["Br", "8f", 0.1324, 0.2635, 0.0519], ["Br", "8f", 0.1306, 0.4262, 0.4723]], "relaxed_in": "r²SCAN+rVV10", "starting_structure": "a calculated one from the Alexandria database"}, "ground_state": {"method": "r²SCAN+rVV10", "program": "dft", "energy_above_hull_meV_per_atom": 52, "magnetic_order": "none"}, "run_times": {"this_property": ["r²SCAN+rVV10 single point with band energies, 5 runs (20 atoms, 18 k-points): from 7 s (bands at 33 k-points) to 32 s (bands at 320 k-points) on 16 vCPUs, summing to 97 s.", "BoltzTraP2, band interpolation and Boltzmann transport (20 atoms, 7 bands, 386 irreducible k-points): 5 s on 4 vCPUs (AMD EPYC).", "Together these used 26 vCPU-minutes."]}}